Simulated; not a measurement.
{"formula": "GaSi3C3N", "space_group": "Pm", "property": "spin–orbit splittings at the band edges", "method": {"name": "r²SCAN with spin–orbit coupling", "program": "dft", "known_error": "In our tests on 11 semiconductors with no atom heavier than tellurium, r²SCAN's split-off energies were typically 5% under the measured ones (in Carrier and Wei, arXiv:cond-mat/0403409), while its gaps are usually too narrow, and its spin splittings have had only one test against measurement (Sakano et al., arXiv:1205.3005)."}, "notes": ["The bands, and so the gap, were made self-consistent with spin–orbit coupling, with no atom moved.", "Coordinates of k are in the reciprocal axes of the conventional cell.", "The remaining notes are on the crystal's structure and ground state.", "The gap in r²SCAN is typically 20 to 30% too narrow, by our tests."], "values": {"r²SCAN_gap_without_the_coupling_eV": 3.03, "r²SCAN_gap_with_the_coupling_eV": 3.03, "valence_top_at": "Γ", "conduction_bottom_at": "near k = (0.36, 0.5, −0.49)", "valence_spin_splitting_meV": 0, "valence_spin_splitting_coefficient_α_eV_Å": "under 0.05", "conduction_spin_splitting_meV": 1}, "structure": {"cell": {"a": 5.072, "b": 3.092, "c": 5.364, "beta": 90.24}, "sites": [["Ga", "1a", 0, 0, 0], ["Si", "1a", 0.4933, 0, 0.6675], ["Si", "1b", 0.5005, 0.5, 0.1738], ["Si", "1b", 0.9893, 0.5, 0.5014], ["C", "1a", 0.3956, 0, 0.0061], ["C", "1a", 0.8629, 0, 0.652], ["C", "1b", 0.3637, 0.5, 0.5009], ["N", "1b", 0.8582, 0.5, 0.1903]], "relaxed_in": "r²SCAN", "starting_structure": "a calculated one from the Alexandria database"}, "ground_state": {"method": "r²SCAN", "program": "dft", "energy_above_hull_meV_per_atom": 43, "magnetic_order": "none"}, "notes_on_the_results": {"notes": ["Without the coupling, the valence edge at Γ has three levels within 283 meV. With it, the second pair of levels there lies 115 meV lower than the first, and the third 283 meV lower. The closest fit to one threefold level has a split-off energy of 14 meV. That doesn't count as a value, since unrelated levels can fit so small an energy by chance.", "Without the coupling, the conduction edge isn't a threefold level that lies clear of the other bands, so it gets no split-off energy.", "Spins at the valence edge: the band's two branches lie within 1 meV of each other. Near Γ they have no splitting that is linear in k, or one with a coefficient under 0.05 eV Å.", "Spins at the conduction edge: the band's two branches lie 1.3 meV apart. The edge lies 0.168 Å⁻¹ from the zone-boundary point k = (0.5, 0.5, −0.5), where time reversal makes them meet, and 95 meV lower than the band there. That is more than the splitting, so the edge has been moved by something else, and no linear coefficient describes it."]}, "run_times": {"this_property": ["r²SCAN+SOC single point with band energies (8 atoms, 108 k-points, with a search for the band edges over many further k-points): 11 s on 16 vCPUs (AMD EPYC)."]}}